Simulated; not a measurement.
{"formula": "CrNbMoO6", "space_group": "C2/c", "property": "band gap and magnetic moments under pressure", "method": {"name": "r²SCAN+U (U = 1 eV on Cr and 2.7 eV on Mo), from cells of slightly less and more volume with the shape and atoms relaxed, at 0 K", "program": "dft", "known_error": "In our tests of r²SCAN on nine mostly stiff crystals without moments, the gap's dE/d ln V was on average 1.0 eV from the measured one and its dE/dP 7 meV per GPa, though a soft crystal's error per GPa can be many times that, and those tests say nothing of a magnet's slopes."}, "notes": ["The remaining notes are on the crystal's structure and ground state.", "The gap in r²SCAN+U may be too narrow, but a U on Mo or W can also open a gap in a crystal that is really a metal.", "r²SCAN+U can choose the wrong magnetic order, or give one to a crystal that really has none.", "With a U, an order of the d orbitals can distort a crystal far more than it really does."], "caution": "Some of these results are doubtful; see the notes after them.", "values": {"gap_slope_with_pressure_meV_per_GPa": -5.1, "gap_slope_with_log_volume_eV": 1.14, "least_direct_gap_slope_with_log_volume_eV": 0.55, "log_moment_slope_with_log_volume": 0.23, "hydrostatic_bulk_modulus_GPa": 222}, "structure": {"cell": {"a": 5.061, "b": 8.661, "c": 8.996, "beta": 91.12}, "sites": [["Cr", "4e", 0, 0.3322, 0.25], ["Nb", "4e", 0, 0.6622, 0.25], ["Mo", "4a", 0, 0, 0], ["O", "8f", 0.1603, 0.4975, 0.6308], ["O", "8f", 0.1623, 0.1644, 0.6323], ["O", "8f", 0.1636, 0.1686, 0.1294]], "relaxed_in": "r²SCAN+U (U = 1 eV on Cr and 2.7 eV on Mo)", "starting_structure": "a calculated one from the Alexandria database"}, "ground_state": {"method": "r²SCAN+U", "program": "dft", "energy_above_hull_meV_per_atom": 68, "band_gap_eV": 0.79, "magnetic_order": "ferromagnetic"}, "notes_on_the_results": {"notes": ["With 2% less and more volume (steps of 0.02 in ln V), and the shape and atoms relaxed, in the same magnetic order, the pressure changes by +4.63 and −4.24 GPa, which is a bulk modulus of 222 GPa. Each 1% of volume changes a by 0.27%, b by 0.26% and c by 0.48%, and the angles too.", "The r²SCAN+U gap changes by −25 meV when squeezed and by +21 meV when stretched, so dE/d ln V is 1.14 eV and dE/dP is −5.1 meV per GPa.", "The least direct gap changes by −12 meV when squeezed and by +10 meV when stretched, so its dE/d ln V is 0.55 eV and its dE/dP is −2.5 meV per GPa.", "The integral of the spin density's size, which is 0.58 μB per atom, changes by −0.42% when squeezed and by +0.50% when stretched, so d ln m/d ln V is 0.23. The net moment doesn't change.", "A slope of under 1 eV in the volume is within the method's error, so even its sign is unsure.", "The remaining notes are on the crystal's structure and ground state.", "The crystal's relaxation began in space group P-31c with 18 atoms in the primitive cell, and didn't keep that symmetry.", "The gap depends on the magnetic order: on the k-points of the final runs in r²SCAN+U, an order with opposed spins at +2.7 meV per Cr or Mo atom has a gap about 0.4 eV wider than the given order's."]}, "run_times": {"this_property": ["r²SCAN+U relaxation in a fixed cell, 7 runs (36 atoms, 90 k-points, spin-polarised): from 56 s (2 steps) to 2.5 min (6 steps) on 16 vCPUs (AMD EPYC), summing to 13 min.", "r²SCAN+U single point, 3 runs (18 atoms, 180 k-points, spin-polarised): 16 to 19 s each on 16 vCPUs (AMD EPYC), summing to 52 s.", "r²SCAN+U single point with band energies, 3 runs (18 atoms, 180 k-points, bands at 55 k-points, spin-polarised): 20 to 21 s each on 16 vCPUs (AMD EPYC), summing to 61 s.", "Together these used 3.9 vCPU-hours."]}}